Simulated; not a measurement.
{"formula": "MnRhGe", "space_group": "Ima2", "property": "surface energy and work function", "of": {"face": "(1 0 1)", "terminations": ["RhGe, with MnRh at 0.43 Å beneath it as cut", "2 Ge, with Mn at 0.15 Å beneath it as cut"]}, "method": {"name": "r²SCAN on a slab", "program": "dft", "known_error": "In our r²SCAN tests on four faces of Fe and Ni, work functions were 0.25 to 1.0 eV too low, and Fe's mean surface energy matched measurement; other magnets' are untested."}, "notes": ["The slab was started in the crystal's magnetic order, and no other was tried at the face.", "The surface stress is rough: in our test on one face of a metal, it went from 0.8 to 1.9 N/m with the mesh and the thickness.", "The moments are sizes, for each element's outermost atoms, however deep those lie. Each is within a sphere whose radius is about 0.4 of its atom's shortest bond, so a change in that bond at the face changes the value by that alone.", "The cut breaks 14.6 Mn–Rh (2.78 to 3.03 Å), 12.8 Mn–Ge (2.63 to 2.71 Å), 9.1 Rh–Ge (2.46 to 2.48 Å) and 3.7 Rh–Rh (2.93 Å) bonds per nm², for the two new faces together.", "The slab's two sides differ, so its energy and stress are their means, and any pair of numbers is in the order of the terminations.", "The slab is bare and stoichiometric. A learned potential (PET-OMat) chose its cut and starting positions, from which r²SCAN relaxed it, with its middle held. A reconstruction may have been missed, and no other thickness was tried.", "The remaining notes are on the crystal's structure and ground state.", "r²SCAN can give a metal moments that are too large, or that the real one lacks, and can choose the wrong order.", "r²SCAN's large moments on Mn made several metals' volumes over 5% too large in our tests."], "structure": {"cell": {"a": 7.172, "b": 11.254, "c": 6.553}, "sites": [["Mn", "4b", 0.25, 0.0072, 0], ["Mn", "4b", 0.25, 0.2163, 0.3717], ["Mn", "4b", 0.25, 0.6935, 0.8926], ["Rh", "4a", 0, 0, 0.3358], ["Rh", "8c", 0.0301, 0.6281, 0.223], ["Ge", "4b", 0.25, 0.0245, 0.5943], ["Ge", "8c", 0.0043, 0.6672, 0.5917]], "relaxed_in": "r²SCAN", "starting_structure": "a measured one from the Crystallography Open Database", "slab": {"atoms": 54, "thickness_A": 14.5, "surface_cell": {"a": 7.43, "b": 7.43, "gamma": 98.4}}}, "values": {"mean_surface_energy_J_per_m2": 1.45, "work_function_eV": [4.7, 4.44], "mean_tensile_surface_stress_averaged_over_directions_N_per_m": 1.6, "outer_atoms_move_out_from_slab_middle_A": [{"Ge": 0.18, "Rh": -0.29}, {"Ge": -0.07}], "moment_within_spheres_of_topmost_atoms_μB": [{"Mn": 4.11}, {"Mn": 3.92}], "their_moment_within_spheres_in_the_crystal_μB": [{"Mn": 3.88}, {"Mn": 3.81}]}, "ground_state": {"method": "r²SCAN", "program": "dft", "energy_above_hull_meV_per_atom": 0, "magnetic_order": "ferromagnetic"}, "run_times": {"this_property": ["The learned potential PET-OMat, first guess at the structure, which DFT may not use (18 atoms): 7 s on 4 vCPUs (Intel Xeon).", "The learned potential PET-OMat, screening and relaxations of candidate slabs, 4 runs (at most 96 atoms): from 54 s (1 face) to 3.5 min (13 faces) on 16 vCPUs (AMD EPYC), summing to 8.5 min.", "r²SCAN relaxation in a fixed cell, 5 runs (spin-polarised, cell with vacuum): from 3.0 min (36 atoms, 30 k-points, 5 steps) to 9.0 min (72 atoms, 15 k-points, 6 steps) on 16 vCPUs (AMD EPYC), summing to 28 min.", "r²SCAN single point, 10 runs (spin-polarised): from 2.4 min (36 atoms, 64 k-points, cell with vacuum) to 12 min (36 atoms, 495 k-points) on 16 vCPUs (AMD EPYC), summing to 62 min.", "Together these used 26 vCPU-hours.", "These runs were for 5 cuts of its faces together."]}}